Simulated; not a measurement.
{"formula": "ScCo4Si2", "space_group": "P4_2/mnm", "property": "magnetocrystalline anisotropy and orbital moments", "method": {"name": "r²SCAN with spin–orbit coupling, in the projected form, by second variation, summed by tetrahedra, without the spins' canting", "program": "dft", "known_error": "On 20 ferromagnetic metals in our tests, given their measured structures and orders, it had the measured easy direction for 16 and the anisotropy constant within a factor of two for 10, but another order can reverse its sign. r²SCAN has no unique form for spins that can tilt. On 60 random magnets with small cells, in the DFT code but with smearing, older PAW data and coarser k-meshes, the spin–orbit part in its multicollinear form, which we trust less, differed from the projected form's by a median of 21%, and had the other sign for 6."}, "notes": ["The anisotropy field is 2K/M, the magnetic hardness is √(K/μ₀M²), and the bound on the energy product is for a coercivity as large as that field.", "The anisotropy is for 0 K, and includes the dipolar energy. We haven't tested the orbital moments against measurements.", "The remaining notes are on the crystal's structure and ground state.", "r²SCAN puts the magnetic metals Cr, Fe and Co too low in energy beside many of their compounds, so one that has been made can seem unstable, most of all where that element is among its competing phases.", "r²SCAN can give a metal moments that are too large, or that the real one lacks, and can choose the wrong order."], "values": {"anisotropy_constant_MJ_per_m3": 1.0, "anisotropy_energy_meV_per_magnetic_atom": 0.14, "easy_axis": "c", "direction_is_clear_of_the_k_point_error": true, "anisotropy_field_T": 3.4, "magnetic_hardness_parameter": 1.53, "bound_on_the_energy_product_kJ_per_m3": 107, "spin_magnetisation_T": 0.73, "orbital_moments_μB": {"spins along c": {"Sc": -0.016, "Co": 0.073, "Si": -0.002}, "spins along a": {"Sc": -0.01, "Co": 0.059, "Si": -0.002}}}, "structure": {"cell": {"a": 6.828, "c": 3.777}, "sites": [["Sc", "2a", 0, 0, 0], ["Co", "8i", 0.1511, 0.5943, 0], ["Si", "4f", 0.2848, 0.2848, 0]], "relaxed_in": "r²SCAN", "starting_structure": "a calculated one, made by putting other elements into a structure from the Materials Project or the Crystallography Open Database and relaxing it with the learned potential PET-OMat"}, "ground_state": {"method": "r²SCAN", "program": "dft", "energy_above_hull_meV_per_atom": 61, "magnetic_order": "ferromagnetic"}, "notes_on_the_results": {"notes": ["Spin–orbit coupling is added to the collinear state by second variation. In r²SCAN the spin moments within atomic spheres are Co 1.52 μB.", "The easy axis is c. Spins at right angles to it, along a, cost 0.137 meV per magnetic atom more, so K = 1.00 MJ/m³, to within about 0.02 from the k-points and how they are summed.", "In meV per magnetic atom, the energy along a less that along c is made of +0.127 from spin–orbit coupling in second variation with smearing, +0.006 from removing the smearing and +0.004 from the dipolar fields between the atoms (without a sample's shape). Half the change in each element's spin–orbit energy is Sc +0.002, Co +0.125, Si +0.000. That splits what two elements cause together equally between them, and would add up to the first part if second order were exact.", "Orbital moments are means over a site's atoms, projected on orthogonalised (Löwdin) atomic orbitals, in second variation, and positive where parallel to the atom's spin.", "The dipolar part is summed over the spin density of the run without spin–orbit coupling. It leaves out each atom's field on itself, taking an atom to be all the points that lie nearest to it.", "In its projected form, r²SCAN sees the spin density only along the direction that is being tested, so a tilt of the spins away from that direction has no exchange field. Symmetry lets the spins cant when they lie along some of these directions. The projected form leaves out the energy of that canting, which can exceed the whole anisotropy, and reverse its sign.", "The finest k-mesh has 2,000 points. The directions' energies are summed on it by tetrahedra, which have no smearing but converge more slowly with the k-mesh. The density, the spin and orbital moments and the elements' shares have a Gaussian smearing of 0.1 eV. The PAW data and the cutoff, of 561 eV, are the defaults of the DFT code."]}, "run_times": {"this_property": ["r²SCAN single point (14 atoms, 250 k-points, spin-polarised): 28 s on 4 vCPUs (Intel Xeon).", "NumPy and SciPy, dipolar sum over the spin density: 8 s on 4 vCPUs (Intel Xeon).", "r²SCAN single point with force-theorem magnetic anisotropy, continued from the converged state (14 atoms, 250 k-points, 2,000-point k-mesh for the non-self-consistent bands, spin-polarised): 4.0 min on 4 vCPUs (Intel Xeon).", "Together these used 18 vCPU-minutes."]}}